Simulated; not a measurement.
{"formula": "Sc12Co6Pt", "space_group": "Im-3", "property": "Bader charges", "method": {"name": "r²SCAN, with Bader's analysis of the density", "program": "our DFT code", "known_error": "In our tests on over 100 crystals, our DFT code's and VASP's mean charges of an element differed by 0.01 e in the median, and by about 0.3 e at most, in perchlorates, where our DFT code's match a calculation with all the electrons."}, "notes": ["A Bader charge is not an oxidation state: in a salt it's usually smaller, and in an alloy it also counts how the atoms share the space.", "Our own script averages the atoms' charges, and gives any maximum of the density on a bond between two like atoms of a non-metal or metalloid to those atoms.", "Electrons between the atoms, as in an electride, count as an atom's unless the density has a maximum there.", "The values leave out spin–orbit coupling.", "The remaining notes are on the crystal's structure and ground state.", "r²SCAN puts the magnetic metals Cr, Fe and Co too low in energy beside many of their compounds, so one that has been made can seem unstable, most of all where that element is among its competing phases.", "r²SCAN can give a metal moments that are too large, or that the real one lacks, and can choose the wrong order."], "values": {"mean_charges_e": {"Sc": 1.27, "Co": -1.83, "Pt": -3.09}, "mean_basin_volumes_Å3": {"Sc": 13.4, "Co": 23.2, "Pt": 39.6}, "electrons_outside_the_atoms_per_formula_unit": 1.17}, "structure": {"cell": {"a": 8.885}, "sites": [["Sc", "24g", 0, 0.1918, 0.2917], ["Co", "12e", 0.1208, 0, 0.5], ["Pt", "2a", 0, 0, 0]], "relaxed_in": "r²SCAN", "starting_structure": "a calculated one from the Alexandria database"}, "ground_state": {"method": "r²SCAN", "program": "our DFT code", "energy_above_hull_meV_per_atom": 94, "magnetic_order": "ferrimagnetic"}, "notes_on_the_results": {"notes": ["The density has maxima away from the nuclei, whose 1.17 electrons per formula unit belong to no atom.", "The basins leave out 3% of the cell, where the density is under 0.001 electrons per bohr³ or belongs to no atom."]}, "run_times": {"this_property": ["Our DFT code, r²SCAN single point with Bader charges (19 atoms, 256 k-points, spin-polarised): 58 s on 16 vCPUs (Intel Xeon)."]}}